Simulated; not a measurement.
{"formula": "SrSeO3", "space_group": "P2_1/m", "property": "point defect", "of": {"defect": "La on Sr's site"}, "method": {"name": "r²SCAN supercell at one k-point, searched from several starting structures in PBEsol, corrected for its size, and set against HSE06's band edges", "program": "VASP 6.6.1, with our DFT code for the band edges and the permittivity, and pydefect 0.10.1 for the correction", "known_error": "Twenty donors' levels were 0.15 eV from measured ones on average, but the seven deeper than 0.1 eV were 0.4 off and the worst 1.4; formation energies were 0.5 eV off for Schottky and Frenkel pairs, nearly all in halides, and a like calculation of neutral oxygen vacancies was 0.8 eV off."}, "notes": ["Charges from +1 to −1 were calculated, in a supercell of 60 atoms whose images lie 10.5 Å apart. There, at one mean-value k-point, away from Γ, VASP relaxed eleven defect structures with PBEsol, and then, with r²SCAN, the best at each charge that the defect held. A relaxation stops, often at its first step in the second functional, once it is predicted to gain under 4 meV more in the first or 8 meV in the second, and that gain is counted. One that runs out of steps may have up to 50 meV left. The size correction (after Kumagai and Oba) uses a static permittivity of 7.7 to 18.5 by axis.", "Where La has a partly filled d or f shell, its levels are less sure, since r²SCAN misplaces such a shell.", "This La has its usual valence at a charge of +1, so at −1 the last electrons may be trapped on the host's atoms beside it. Only the nearest neighbours are listed, so longer bonds may be left out. HSE06 often makes so wide a gap too narrow, by a few tenths of an eV or, in the widest, by over 2 eV, so levels may lie further from one edge or both than is given, and one just inside the true gap may be missed. The edges' error also passes into the formation energies of charged states, and of those with a shallow or localised carrier.", "The remaining notes are on the crystal's structure and ground state.", "The gap in r²SCAN is typically 20 to 30% too narrow, by our tests."], "values": {"host_band_gap_eV": 5.15, "stable_charges": [1, -1], "transition_levels": [{"charges": "+1/-1", "above_valence_band_eV": 3.58, "below_conduction_band_eV": 1.56}], "formation_energy_with_fermi_level_at_valence_band_top_eV": {"+1": -2.31, "0": 1.7, "-1": 4.85}, "formation_energy_with_fermi_level_in_mid_gap_eV": 0.26, "growth_for_these_energies": {"favours_the_defect": "most", "chemical_potentials_from_elements_at_0_K_eV": {"La": -6.95, "Sr": -5.36}, "in_equilibrium_with": ["solid La₂O₂(SeO₃) from our own calculations", "solid La₂(SeO₃)₃ from the Materials Project", "solid La₄O₄Se₃ from the Materials Project"]}, "capture_of_a_carrier": {"charge_before": -1, "captures": "hole", "zero_phonon_line_eV": 3.15, "relaxation_energy_eV": 1.02, "mean_phonon_energy_meV": 48, "huang_rhys_factor": 21.0, "classical_barrier_to_nonradiative_capture_eV": 1.12, "emission_peak_if_radiative_eV": 2.13, "emission_width_at_300_K_eV": 0.61}}, "structure": {"cell": {"a": 4.469, "b": 5.476, "c": 6.55, "beta": 107.23}, "sites": [["Sr", "2e", 0.1563, 0.25, 0.2997], ["Se", "2e", 0.4326, 0.25, 0.8422], ["O", "2e", 0.8275, 0.25, 0.8899], ["O", "4f", 0.3222, 0.0103, 0.6708]], "relaxed_in": "r²SCAN", "starting_structure": "a measured one from the Crystallography Open Database"}, "ground_state": {"method": "r²SCAN", "program": "our DFT code", "energy_above_hull_meV_per_atom": 0, "magnetic_order": "none"}, "notes_on_the_results": {"notes": ["Aligned by the mean electrostatic potential, HSE06's valence-band top lies 0.60 eV below r²SCAN's, and its conduction-band bottom 0.34 eV above r²SCAN's, whose gap is 4.21 eV with the supercell's settings. Unless it is said below, a deep level stays put while those edges move, so its depth changes by that edge's shift.", "The level (+1/−1) takes more than one electron at once (negative U), and there the charge 0 lies 0.43 eV higher.", "At a charge of +1, it has 9 O at 2.50 to 2.89 Å, where Sr had 9 O at 2.62 to 3.02 Å. At a charge of −1, it has 8 O at 2.07 to 2.82 Å, where Sr had 9 O at 2.62 to 3.02 Å (of which 1 O is now 3.44 Å away), and one O atom has moved 0.8 Å off its site.", "At a charge of −1 the defect can capture a hole from the valence-band top, which frees 3.15 eV. The atoms then move, by 4.5 amu^½ Å in mass-weighted distance, and give 1.02 eV to phonons, so the emission peaks at 2.13 eV. Of that relaxation, 0.24 eV is the correction for the cell's size, mostly for the ions' polarisation beyond it. The motion and its forces are only those within the cell. By the forces that set off that motion, the phonons' mean energy is 48 meV, and so the Huang–Rhys factor is 21. That makes the band 0.52 eV wide at half its height in the cold, and 0.61 eV at 300 K. The two states' parabolas cross 1.1 eV up, which is the classical barrier to capture without light. Any error in HSE06's gap passes into these energies. This capture is at the level (0/−1), 3.15 eV above the valence-band top and 2.00 eV below the conduction-band bottom. That isn't among the levels above, since the state at a charge of 0 misses being stable by 0.43 eV where it comes nearest. In that state, with one unpaired electron and 66% of the atoms' spin on one Se and one O, it has 8 O at 2.29 to 2.73 Å, where Sr had 9 O at 2.62 to 3.02 Å (of which 1 O is now 3.36 Å away). Stiff modes rule the phonons' mean energy, so the Huang–Rhys factor is a lower bound. The hole is taken from its band's edge, though by this method it first traps itself in this crystal, by 0.60 eV, which would lower the zero-phonon line by as much. In our tests in GaN, this method's emission peaks were 0.15 to 0.9 eV too low.", "O₂ is taken as no richer than at 1000 K and 1 bar, and all else is at 0 K. With the Fermi level less than 2.31 eV above the valence-band top, or less than 0.29 eV below the conduction-band bottom, its energy is below zero, so it would form until it had pushed the Fermi level back."]}, "run_times": {"this_property": ["Our DFT code, r²SCAN single point (10 atoms, 60 k-points): 7 s on 4 vCPUs (AMD EPYC).", "Our DFT code, HSE06 single point with band energies (10 atoms, 36 k-points, bands at 2 k-points): 23 s on 16 vCPUs (AMD EPYC).", "Our DFT code, r²SCAN single point with band energies (10 atoms, 144 k-points, bands at 4 k-points): 6 s on 4 vCPUs (AMD EPYC).", "Our DFT code, r²SCAN DFPT Γ-point phonons, permittivity and Born charges with their ground state (10 atoms, 60 k-points, further k-points of its own for the field's response): 18 s on 16 vCPUs (AMD EPYC).", "pydefect, finite-size charge corrections, 11 runs: 2 to 3 s each on 4 vCPUs (Intel Xeon), summing to 23 s.", "Its runs, timed or not, include those on the perfect crystal, and any on an element, but not those behind its hull of competing phases."]}}